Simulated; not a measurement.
{"formula": "Ta2IrB2", "space_group": "P4/mbm", "property": "relaxed structure and formation energy", "method": {"name": "r²SCAN", "program": "dft", "known_error": "On alloys and other crystals with few anions or none in our tests, it missed measured formation enthalpies by 0.05 eV per atom and volumes by 1.5% on average. Its competing phases and elements may have used any of our builds. Put on one zero, their energies agreed within 0.13 meV per atom in nine of ten, but about one magnetic run in fifty ended in another state."}, "notes": ["A learned potential took the relaxation's first steps, and DFT finished it. No distortion of lower symmetry was looked for, except any that an order of spins or orbitals brings, so the crystal may be unstable against one.", "The values with spin–orbit coupling rest on a further run, with no atom moved. All the others leave it out.", "The hull is built from a list of measured and predicted phases of these elements, in the same method. Most of those were relaxed by a learned potential and then loosely by DFT, which in a few left the potential's cell as it was.", "In our tests the cohesive energies of 22 transition metals missed by 0.4 eV per atom on average, and a compound carries its elements' errors in proportion.", "The states at the Fermi level are averaged over about 0.1 eV.", "The formation energy is relative to bcc Ta, fcc Ir and α-rhombohedral B.", "Our list of phases has no other structure of this formula, so none was compared."], "values": {"formation_energy_eV_per_atom": -0.764, "energy_above_hull_meV_per_atom": 59, "cohesive_energy_eV_per_atom": 7.85, "band_gap_eV": 0.0, "states_at_fermi_level_per_eV_per_atom": 0.54, "unenhanced_sommerfeld_coefficient_mJ_per_K2_per_mol_of_atoms": 1.27, "density_g_per_cm3": 16.03, "volume_Å3_per_atom": 11.93, "magnetic_order": "none", "formation_energy_with_spin_orbit_eV_per_atom": -0.768, "band_gap_with_spin_orbit_eV": 0.0, "states_at_fermi_level_with_spin_orbit_per_eV_per_atom": 0.56, "dimensions_of_bonding": 3, "is_polar": false, "nearest_neighbours_Å": {"B–B": 1.88, "Ir–B": 2.3, "Ta–B": 2.48}, "neighbours": {"Ta": "6 B (4 at 2.48 and 2 at 2.49 Å), 4 Ir at 2.79 Å and 5 Ta (1 at 2.81 and 4 at 2.99 Å)", "Ir": "4 B at 2.30 Å and 8 Ta at 2.79 Å", "B": "1 B at 1.88 Å, 2 Ir at 2.30 Å and 6 Ta (4 at 2.48 and 2 at 2.49 Å)"}, "shortest_distances_of_other_pairs_Å": {"Ir–Ir": 3.64}, "lowest_mixture_of_other_formulas": [{"formula": "Ta5B6", "space_group": "Cmmm", "share_of_atoms": 0.733, "formation_energy_eV_per_atom": -0.849, "structure_is_from": "the Materials Project"}, {"formula": "TaIr3", "space_group": "Pm-3m", "share_of_atoms": 0.267, "formation_energy_eV_per_atom": -0.751, "structure_is_from": "the Materials Project"}], "energy_above_that_mixture_meV_per_atom": 59}, "structure": {"cell": {"a": 5.726, "c": 3.638}, "sites": [["Ta", "4g", 0.1733, 0.6733, 0], ["Ir", "2b", 0, 0, 0.5], ["B", "4h", 0.3838, 0.8838, 0.5]], "relaxed_in": "r²SCAN", "before_relaxation": {"source": "a calculated one from the Alexandria database", "space_group": "P4/mbm", "cell": {"a": 5.754, "c": 3.661}, "sites": [["Ta", "4g", 0.1735, 0.6735, 0], ["Ir", "2b", 0, 0, 0.5], ["B", "4h", 0.384, 0.884, 0.5]]}}, "notes_on_the_results": {"notes": ["No lower state came from starting with parallel or opposed spins."]}, "run_times": {"relaxation_and_ground_state": ["The learned potential PET-MAD, first guess at the structure, which DFT may not use (10 atoms): 9 s on 4 vCPUs (AMD EPYC).", "r²SCAN single point, 12 runs: from 7 s (10 atoms, 300 k-points, light settings) to 42 s (20 atoms, 150 k-points, spin-polarised, light settings) on 4 vCPUs (Intel Xeon), summing to 4.2 min.", "r²SCAN single point (20 atoms, 144 k-points, spin-polarised, light settings): 19 s on 16 vCPUs (Intel Xeon).", "r²SCAN relaxation (10 atoms, 320 k-points, 5 steps): 12 s on 4 vCPUs (Intel Xeon).", "r²SCAN relaxation (10 atoms, 720 k-points, 5 steps): 14 s on 16 vCPUs (Intel Xeon).", "r²SCAN single point with band energies (10 atoms, 350 k-points, bands at 188 k-points): 10 s on 16 vCPUs (Intel Xeon).", "r²SCAN single point with density of states (10 atoms, 200 k-points, 1,600-point k-mesh for the density of states): 15 s on 4 vCPUs (Intel Xeon).", "r²SCAN+SOC single point with density of states (10 atoms, 200 k-points, 1,600-point k-mesh for the density of states): 24 s on 16 vCPUs (Intel Xeon).", "Together these used 37 vCPU-minutes."]}}